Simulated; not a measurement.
{"formula": "Zr2N2Se", "space_group": "P6_3/mmc", "property": "Bader charges", "method": {"name": "r²SCAN, with Bader's analysis of the density", "program": "our DFT code", "known_error": "In our tests on over 100 crystals, our DFT code's and VASP's mean charges of an element differed by 0.01 e in the median, and by about 0.3 e at most, in perchlorates, where our DFT code's match a calculation with all the electrons."}, "notes": ["A Bader charge is not an oxidation state: in a salt it's usually smaller, and in an alloy it also counts how the atoms share the space.", "Our own script averages the atoms' charges, and gives any maximum of the density on a bond between two like atoms of a non-metal or metalloid to those atoms."], "caution": "The crystal's structure or ground state is in some doubt; see the notes after the results.", "values": {"mean_charges_e": {"Zr": 2.3, "N": -1.69, "Se": -1.22}, "mean_basin_volumes_Å3": {"Zr": 11.5, "N": 13.7, "Se": 26.2}}, "structure": {"cell": {"a": 3.653, "c": 13.259}, "sites": [["Zr", "4f", "1/3", "2/3", 0.0982], ["N", "4f", "1/3", "2/3", 0.5658], ["Se", "2b", 0, 0, 0.25]], "relaxed_in": "r²SCAN", "starting_structure": "a calculated one from the Materials Project"}, "ground_state": {"method": "r²SCAN", "program": "our DFT code", "energy_above_hull_meV_per_atom": 0, "magnetic_order": "none"}, "notes_on_the_results": {"notes": ["The remaining notes are on the crystal's structure and ground state.", "Learned potentials relaxed some other structures of this formula and put them higher, and DFT didn't calculate them, so one may still be lower.", "At its size, the gap in r²SCAN is typically 20 to 40% too narrow, by our tests, and can be under half the real one."]}, "run_times": {"this_property": ["Our DFT code, r²SCAN single point with Bader charges (10 atoms, 300 k-points): 11 s on 4 vCPUs (AMD EPYC)."]}}